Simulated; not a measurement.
{"step": "Si–H–Si → Si–Si + H on a nearby anion, in a cell of charge +1", "site": "a vacancy of O", "place": "0.9 Å into the Si₀.₅Ge₀.₅ from interface 1, strained Si₀.₅Ge₀.₅(001) under SiO₂", "stack": "SiO₂ on strained Si₀.₅Ge₀.₅(001)", "series": ["the reactions of one O vacancy (at O208, a vacancy of O) in a stack of SiO₂ on strained Si₀.₅Ge₀.₅(001), by the reagent", "the step Si–H–Si → Si–Si + H on a nearby anion, in a cell of charge +1, at the O vacancy of amorphous SiO₂ in a stack of SiO₂ on strained Si₀.₅Ge₀.₅(001), by its depth at interface 1, strained Si₀.₅Ge₀.₅(001) under SiO₂", "Si–H–Si → Si–Si + H on a nearby anion, in a cell of charge +1, at the vacancy that O208 leaves in a stack of SiO₂ on Si(001) (model 3), and in stacks of the same bonding, by the channel's share of Ge"], "model": "The clean cell has 208 atoms and is 10.9 × 10.9 Å in the plane. It repeats 18 Å of Si₀.₅Ge₀.₅ and 12 Å of amorphous SiO₂, with no vacuum. In the plane the Si₀.₅Ge₀.₅ has r²SCAN's lattice constant of Si (a = 5.444 Å). The alloy is ordered, but its atoms that bond to the film's anions are all Si, and so are those that bear H. Its band edges are those of a 16-atom cell, which in r²SCAN lay within 0.06 eV (about 10% of the gap) of the mean of six random 64-atom ones. The film is one small, fully bonded network of about 2.2 g/cm³, which stands in for the glass. The channel's atoms with one, two and three bonds to O number 2, 5 and 2 at interface 1, and 2, 5 and 0 at interface 2. The cell has the bonds of a model of SiO₂ on Si(001). That is one of 48 networks that were annealed by switching bonds under a model of springs, with six H atoms on chosen sorts of site. The learned potential PET-MAD relaxed the lowest, and r²SCAN chose among eight for a low energy, a clean gap, a small field in the channel and a usual density. The cell was aged until 47 anneals and pushes with PET-MAD proposed nothing that r²SCAN put 0.01 eV lower. r²SCAN then relaxed its atoms and its period. A real interface has many local structures, and this is only one. The disorder of so small a cell leaves a built-in field of about 0.5 V/nm in the film, in HSE06, which shifts its levels with depth.", "method": "Plane-wave PAW DFT in our DFT code, with waves that fade out about a cutoff of 510 eV and end at 561, the one k-point (¼, ¼, ¼) and 0.01 eV of Gaussian smearing. A model of springs sketched routes for this step, with its possible partners and the sides from which they meet. A learned potential followed those, and proposed 3 routes. The meta-GGA r²SCAN took a single point at each one's top, and relaxed the ends of the lowest 1, with all atoms free in a fixed lattice. It ran a climbing-image nudged elastic band of five inner images on 1 of them. The screened hybrid HSE06 then relaxed that route's ends and band again. The values in the double range-separated hybrid HISS are single points on HSE06's structures. A charge's periodic images are removed by this study's own solution of Komsa and Pasquarello's model for layered dielectrics. A band edge is the bulk's in the same functional, lined up by the potential in its layer. Every functional's start, top and end were solved with a search for lower electronic states. This is one step at one site of one model, and another mechanism can be lower. The energies have no vibrations, tunnelling or temperature.", "known_errors": "Against 10 measured activation energies of H₂'s reaction with dangling bonds and of the H's loss, with zero-point terms, HSE06 was 0.35 eV off on average (16% of their size). That missed our marks, but beat predicting no change between like cases. The others' mean misses were: HISS 0.36 eV (17%), r²SCAN 0.39 eV (18%). At the Si and Ge of a channel, its barriers counted from H₂ in the gas were on average 0.33 eV too low (21%), and its energies to free an H atom 0.48 eV too high (18%). Some of the measured barriers count from H₂ dissolved in the oxide, which could move that first error by 0.1 eV (6%) either way. Those are all in Si, SiGe, SiC or SiO₂, and no other material's, passivant's or step's energy was checked. In 162 cases drawn at random, a wider search from another seed found a top over 0.1 eV lower in r²SCAN for 11, by up to 1.05 eV (65% of its barrier). In 124 cases, VASP's r²SCAN barrier on the same structures differed by 0.01 eV on average (0.9%).", "conventions": "The reaction energy is the end's less the start's. Each is this route's own local minimum, with the reactants or the products side by side, and their lowest form can lie well under it. Atoms keep their numbers in the clean stack, but for added ones and the site's own H, which follow those, and z runs across the layers. Each near atom is given in one periodic image, so a bond may cross the cell's edge. An IAO charge is an atom's charge in our DFT code's intrinsic atomic orbitals. This thin cell's gap is wider than the bulk's, so it can hold a carrier on atoms that it would leave in a thick layer.", "bonds_in_HSE06": {"broken": ["Si98–H209", "Si99–H209"], "formed": ["Si98–Si99", "O108–H209"]}, "barrier_eV": {"HSE06": 1.79, "HISS": 2.01, "r²SCAN": 1.83}, "reverse_barrier_eV": {"HSE06": 1.01, "HISS": 1.14, "r²SCAN": 0.92}, "reaction_energy_eV": {"HSE06": 0.78, "HISS": 0.87, "r²SCAN": 0.92}, "agreement_of_the_functionals": {"spread_of_the_barrier": "0.22 eV, or 12% of HSE06's barrier", "all_give_the_reaction_energy_one_sign": true}, "paths": {"HSE06": {"distance_along_it_angstrom": [0.0, 0.58, 1.28, 1.86, 2.62, 3.45, 4.17], "uncorrected_energy_eV": [0.0, 0.11, 0.8, 1.79, 1.01, 0.83, 0.75], "lengths_angstrom": {"Si98–Si99": [3.41, 3.36, 3.14, 2.95, 2.73, 2.65, 2.62], "Si98–H209": [1.82, 1.88, 2.01, 2.08, 2.39, 2.5, 2.63], "Si99–H209": [1.67, 1.63, 1.63, 2.0, 2.65, 3.27, 3.83], "O108–H209": [2.98, 2.62, 2.02, 1.35, 0.98, 0.97, 0.97]}}, "r²SCAN": {"distance_along_it_angstrom": [0.0, 0.92, 1.82, 2.42, 3.02, 3.6, 4.15], "uncorrected_energy_eV": [0.0, 0.42, 1.83, 1.21, 1.04, 0.93, 0.88], "lengths_angstrom": {"Si98–Si99": [3.41, 3.25, 2.95, 2.79, 2.69, 2.65, 2.63], "Si98–H209": [1.8, 1.92, 2.09, 2.36, 2.45, 2.55, 2.64], "Si99–H209": [1.69, 1.62, 2.02, 2.56, 2.96, 3.43, 3.84], "O108–H209": [2.99, 2.31, 1.34, 0.99, 0.97, 0.97, 0.97]}}}, "hydrogen's_vibrations_in_r²SCAN": {"moving_atoms_with_all_others_held": ["H209"], "harmonic_modes_per_cm": {"start": [685, 850, 1185], "top": ["1399i", 821, 1076], "end": [433, 991, 3523]}, "zero_point_energy_to_add_eV": {"barrier": {"H": -0.051, "D": -0.036}, "reverse_barrier": {"H": -0.189, "D": -0.134}, "reaction_energy": {"H": 0.138, "D": 0.098}}}, "rates": {"about": "Estimates as (kT/h) exp(−barrier/kT), with any zero-point term above, and with no entropy or tunnelling. They are for atoms that already lie as at that end, so the supply of a reactant isn't in them. A barrier under 0.15 eV has none, nor has a path with no top between its ends, or an end that is held or that lies over a dip. The isotope ratio is from the harmonic partition functions of the modes above. An error of 0.1 eV is a factor of 18 at 125 °C, and of 6 at 400 °C.", "forward at 125 °C": {"log10_per_second": {"HSE06": -9.1, "HISS": -11.9, "r²SCAN": -9.6}, "spread_in_decades": 2.8, "rate_over_that_with_D_for_every_moving_H": 1.7}, "forward at 400 °C": {"log10_per_second": {"HSE06": 0.1, "HISS": -1.5, "r²SCAN": -0.2}, "spread_in_decades": 1.6, "rate_over_that_with_D_for_every_moving_H": 1.5}, "reverse at 125 °C": {"log10_per_second": {"HSE06": 2.5, "HISS": 0.9, "r²SCAN": 3.7}, "spread_in_decades": 2.8, "rate_over_that_with_D_for_every_moving_H": 5.5}, "reverse at 400 °C": {"log10_per_second": {"HSE06": 7.0, "HISS": 6.0, "r²SCAN": 7.7}, "spread_in_decades": 1.7, "rate_over_that_with_D_for_every_moving_H": 2.8}}, "electrons_in_HSE06": {"gap of Si₀.₅Ge₀.₅, eV": 0.74, "start": {"iao_charges": {"H209": -0.16, "Si99": 0.8, "Si98": 0.81, "O108": -0.89}, "localised orbitals over the valence edge of Si₀.₅Ge₀.₅": [{"eV": 0.58, "spin": "both", "filling": 0.0, "largest_shares": {"Si98": 0.18, "H209": 0.13, "Si99": 0.12, "Si90": 0.04}}]}, "top": {"iao_charges": {"H209": 0.2, "Si99": 0.57, "Si98": 0.66, "O108": -0.79}, "localised orbitals over the valence edge of Si₀.₅Ge₀.₅": [{"eV": 0.79, "spin": "both", "filling": 0.0, "largest_shares": {"Si98": 0.14, "H209": 0.09, "Si99": 0.06, "Ge95": 0.04}}]}, "end": {"iao_charges": {"H209": 0.43, "Si99": 0.59, "Si98": 0.53, "O108": -0.73}}}, "ends_in_HSE06": {"start": [{"atom": "H209", "bonds_angstrom": {"Si99": 1.67, "Si98": 1.825}, "bond_angles_degrees": [154.7]}, {"atom": "Si99", "bonds_angstrom": {"O190": 1.621, "H209": 1.67, "Si92": 2.332, "Ge91": 2.356}, "bond_angles_degrees": [99.1, 106.4, 107.5, 111.5, 113.4, 117.3]}, {"atom": "Si98", "bonds_angstrom": {"O203": 1.611, "H209": 1.825, "Ge95": 2.283, "Si90": 2.302}, "bond_angles_degrees": [92.8, 104.0, 107.7, 109.9, 113.9, 125.0]}, {"atom": "O108", "bonds_angstrom": {"Si97": 1.635, "Si90": 1.682}, "bond_angles_degrees": [117.1]}], "end": [{"atom": "H209", "bonds_angstrom": {"O108": 0.969}}, {"atom": "Si99", "bonds_angstrom": {"O190": 1.652, "Si92": 2.357, "Ge91": 2.39, "Si98": 2.623}, "bond_angles_degrees": [98.2, 103.3, 105.2, 106.8, 113.3, 127.6]}, {"atom": "Si98", "bonds_angstrom": {"O203": 1.673, "Ge95": 2.319, "Si90": 2.345, "Si99": 2.623}, "bond_angles_degrees": [97.6, 103.9, 105.9, 109.3, 111.2, 127.4]}, {"atom": "O108", "bonds_angstrom": {"H209": 0.969, "Si97": 1.726, "Si90": 1.911}, "bond_angles_degrees": [116.0, 116.2, 125.8]}]}, "near_atoms_in_HSE06_angstrom": {"start": {"H209": [0.75, 1.24, -0.13], "O108": [0.0, -1.65, -0.06], "Si99": [-0.53, 2.25, -0.47], "Si98": [2.11, 0.1, -0.56], "Si90": [0.69, -1.4, -1.57], "Si97": [-1.48, -2.34, -0.01], "O203": [2.76, -0.43, 0.81], "Ge91": [-2.07, 0.98, -1.72], "O190": [-1.13, 2.77, 0.95], "Si81": [-0.68, -0.29, -3.15], "Si102": [-3.1, -0.76, -0.51], "O107": [-1.18, -3.45, -1.16], "O197": [-1.93, -3.13, 1.31], "Si92": [0.57, 3.82, -1.8], "O157": [0.98, -1.42, 3.78], "Ge95": [3.61, 1.43, -1.67], "O177": [-1.6, -1.75, 3.45], "Si131": [-2.49, 3.28, 1.69], "O191": [-3.54, 2.04, 1.72], "Si123": [4.06, -0.97, 1.63], "Ge84": [2.0, 2.48, -3.16], "Si124": [-0.49, -1.02, 4.35], "Ge82": [1.91, -2.98, -2.94], "O200": [2.48, 3.15, 2.29], "H106": [0.78, -4.71, 0.3], "Si127": [2.44, -2.03, 3.99], "Si100": [1.72, 5.24, -0.38], "O196": [-3.1, 4.55, 0.89], "Si85": [4.75, -0.23, -3.03]}, "top, those over 0.1 Å from the start": {"H209": [0.0, 0.0, 0.0], "O108": [-0.13, -1.33, -0.11], "Si99": [-0.41, 1.93, -0.35], "Si98": [2.0, 0.22, -0.53], "Si90": [0.72, -1.34, -1.69], "Si97": [-1.57, -2.22, -0.03], "O190": [-1.09, 2.6, 0.98], "Si102": [-3.22, -0.71, -0.58], "O107": [-1.14, -3.33, -1.12], "O197": [-1.91, -3.0, 1.33], "Si92": [0.56, 3.63, -1.73], "H106": [0.73, -4.8, 0.27], "O196": [-3.01, 4.49, 0.83]}, "end, those over 0.1 Å from the start": {"H209": [0.55, -1.49, 0.83], "O108": [0.07, -1.78, 0.04], "Si99": [-0.28, 2.07, -0.35], "Si98": [1.8, 0.47, -0.4], "Si90": [0.82, -1.27, -1.64], "O203": [2.51, -0.31, 0.89], "Ge91": [-1.98, 1.04, -1.67], "O190": [-1.06, 2.66, 0.98], "Si123": [3.91, -0.88, 1.55]}}, "run_times": ["r²SCAN relaxation in our DFT code (208 atoms): 57 s on 16 vCPUs (AMD EPYC).", "r²SCAN single point with a search for lower states in our DFT code, 4 runs (208 atoms): 113 to 159 s each on 16 vCPUs (AMD EPYC, Intel Xeon).", "sketches of the reaction's routes from a model of springs: 3 s on 2 vCPUs (Intel Xeon).", "searches for saddles and their ends with a learned potential, and not DFT (208 atoms): 13 s on one shared H100.", "r²SCAN single point in our DFT code, 3 runs (208 atoms): 73 to 86 s each on 16 vCPUs (AMD EPYC 9755).", "r²SCAN relaxation of a reaction's end in our DFT code, 2 runs (208 atoms): 130 to 179 s each on 16 vCPUs (Intel Xeon).", "r²SCAN elastic band in our DFT code (208 atoms): 613 s on 16 vCPUs (AMD EPYC).", "HSE06 relaxation in our DFT code (208 atoms): 292 s on 16 vCPUs (AMD EPYC).", "HSE06 single point with a search for lower states in our DFT code (208 atoms): 31 s on one H200.", "HSE06 relaxation of a reaction's end in our DFT code, 2 runs (208 atoms): 355 to 362 s each on 16 vCPUs (Intel Xeon).", "HSE06 elastic band in our DFT code (208 atoms): 1,875 s on 32 vCPUs (Intel Xeon).", "HSE06 single point with a search for lower states in our DFT code, 3 runs (208 atoms): 34 to 35 s each on one H100.", "HISS single point with a search for lower states in our DFT code, 4 runs (208 atoms): 48 to 64 s each on one H100.", "r²SCAN displacements of hydrogen in our DFT code, 3 runs (208 atoms): 166 to 300 s each on 16 vCPUs (Intel Xeon)."]}